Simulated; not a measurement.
{"formula": "Ce2Sb", "space_group": "I4/mmm", "property": "plasma frequency and Fermi velocity", "method": {"name": "r²SCAN+rVV10", "program": "The DFT code and BoltzTraP2 26.3.1", "known_error": "In our tests on 28 metals, its plasma frequencies missed the measured ones by 13% in the median and were mostly too high, most of all in the magnets Fe and FeSn, at 1.7 and 2.6 times the measured."}, "notes": ["BoltzTraP2 interpolated the bands from 5061 irreducible k-points. The sums over the Fermi surface are at 300 K, without spin–orbit coupling. The plasma frequency is Drude's, unscreened. All electrons are taken to have one mean free path λ, which isn't calculated. Correlations that make electrons heavier are left out.", "These are the figures of the magnetic order that is given, and can change much with that order.", "Where Ce's 4f states lie at the Fermi level, their correlation can make the real velocity and plasma frequency far lower.", "The remaining notes are on the crystal's structure and ground state.", "r²SCAN leaves the 4f electron of trivalent Ce at the Fermi level, which can make an insulator a metal. A partly filled 4f shell has several states in r²SCAN, and a calculation can end in one that is up to 0.1 eV per atom above the lowest.", "r²SCAN+rVV10 can give a metal moments that are too large, or that the real one lacks, and can choose the wrong order."], "caution": "The crystal's structure or ground state is in some doubt; see the notes after the results.", "values": {"plasma_frequency_eV": 2.39, "rms_fermi_velocity_1e5_m_per_s": 2.35, "resistivity_times_mean_free_path_1e-16_ohm_m2": 24.2, "lowest_plasma_frequency_eV": 1.19, "highest_plasma_frequency_eV": 2.8, "resistivity_times_mean_free_path_along_best_axis_1e-16_ohm_m2": 18.3, "resistivity_times_mean_free_path_along_worst_axis_1e-16_ohm_m2": 68.3, "spin_polarisation_of_current_percent": 16}, "structure": {"cell": {"a": 4.482, "c": 18.111}, "sites": [["Ce", "4c", 0, 0.5, 0], ["Ce", "4e", 0, 0, 0.18], ["Sb", "4e", 0, 0, 0.3637]], "relaxed_in": "r²SCAN+rVV10", "starting_structure": "a measured one from the Crystallography Open Database"}, "ground_state": {"method": "r²SCAN+rVV10", "program": "dft", "energy_above_hull_meV_per_atom": 0, "magnetic_order": "ferrimagnetic"}, "notes_on_the_results": {"notes": ["The plasma frequency is 2.80 eV in the ab plane and 1.19 along c, with a root mean square of 2.39.", "The resistivity times λ is 18.3 × 10⁻¹⁶ Ω m² in the ab plane and 68.3 along c, with a harmonic mean of 24.2.", "The mean plasma frequency is 1.82 eV for the majority spin and 1.55 eV for the minority spin, which add in squares. In these sums the two spins have 0.61 and 0.58 states per eV and atom, with root-mean-square velocities of 2.50 and 2.19 × 10⁵ m/s. With one relaxation time, the current's spin polarisation is 16%, in favour of the majority spin.", "The remaining notes are on the crystal's structure and ground state.", "A further run with spin–orbit coupling ended with markedly other moments than the ground state's, which may or may not be the coupling's doing."]}, "run_times": {"this_property": ["r²SCAN+rVV10 single point with band energies, 16 runs (6 atoms, 512 k-points, spin-polarised): from 40 s (bands at 108 k-points) to 2.0 min (bands at 1,013 k-points) on 16 vCPUs (AMD EPYC), summing to 22 min.", "BoltzTraP2, band interpolation and Boltzmann transport, 5 runs (6 atoms, 16 bands): from 4 s (60 irreducible k-points) to 26 s (1,826 irreducible k-points) on 4 vCPUs (AMD EPYC), summing to 45 s.", "BoltzTraP2, band interpolation and Boltzmann transport (6 atoms, 16 bands, 5,061 irreducible k-points): 1.9 min on 32 vCPUs (Intel Xeon).", "Together these used 7.1 vCPU-hours."]}}